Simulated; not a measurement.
{"stack_from_the_bottom_up": "Ir(111) | WSi2(110)", "subject": "The electrical resistance and the adhesion of a clean, sharp join of two conductors, as at the floor of a via in a chip's wiring.", "series": ["Sharp joins with Ir(111) (what changes is the other conductor, and with it the match of the lattices)", "Sharp joins with WSi2(110) (what changes is the other conductor, and with it the match of the lattices)"], "method": {"structure": "Plane-wave PAW r²SCAN in our DFT code, at 0 K, with a smooth cutoff centred on 570 eV and no spin–orbit coupling. The slab has 30 atoms and 18 Å², with vacuum beyond it and a dipole correction. Its crystals share one plane lattice, at which each bulk was relaxed along the normal. Each lead's outer planes keep that bulk's spacing, and the upper ones move as one block. The rest was relaxed with 40 k-points in the plane and 0.2 eV of Gaussian smearing, without spin.", "search": "The learned potentials PET-MAD-XS and PET-MAD proposed forms, in 405 relaxations and short anneals. Those varied each crystal's translation and twin, and the number of each lead's atoms at its face (by whole formula units), which come from or go to its bulk. 2 of 2 independent searches ended within 0.01 J/m² of PET-MAD's lowest. r²SCAN relaxed 6 forms, and the lowest that kept both leads' crystals whole is given. The faces, their terminations and orientation, and the repeat were chosen, and not searched. The interfaces were kept sharp, so mixing and reaction weren't tried.", "resistance": "Landauer transmission at zero bias between two semi-infinite perfect crystals, from plane-wave PAW DFT in our DFT code, in r²SCAN, PBEsol, LAK (the meta-GGA of Lebeda, Aschebrock and Kümmel) and PBEsol+SOC (with spin–orbit coupling), all on one structure. The junction's potential comes from a slab of 60 atoms, with about 15 Å or more of each crystal, k-points that span 38 Å or more, a Gaussian smearing of 0.1 eV and no search for lower electronic states. Each crystal's potential comes from a bulk run of its own. The plane waves fade out smoothly around 570 eV in r²SCAN, 330 eV in PBEsol, 570 eV in LAK and 330 eV in PBEsol+SOC. The conductance per area, G, is averaged over the electrons' energies at 300 K, with the atoms at rest, and is summed over 1,656 inequivalent k-points in r²SCAN, which the program refined. With G₁ and G₂ the perfect crystals' ballistic conductances, the specific resistance is 1/G − (1/G₁ + 1/G₂)/2, a formula that takes the arriving electrons' directions to be randomised. 1 fΩ m² is 10⁻¹⁵ Ω m².", "adhesion": "The work of adhesion parts two materials. A bare lead is left with a perfect, pure face, for which any atoms come from or go to its bulk. Each half keeps the stack's plane lattice, and was shaken and relaxed by r²SCAN, with no search for reconstructions. The energies are single points with 84 k-points and 0.15 eV of smearing, extrapolated to none, each with a search for lower electronic states, which tries other magnetic orders in r²SCAN only. PBEsol and RPBE use r²SCAN's structures, scaled evenly to their own mean volume of the two leads."}, "checks_and_errors": {"resistance": "This method missed its lab check. On sharp joins of 27 pairs of elemental metals, the main method differed from the resistances measured in cold, mostly sputtered multilayers by a factor of 1.8 on average, with 16 too high, and several off by over threefold. A magnet counted by a quarter of the sum of its two spins' resistances. Without the 4 pairs that mix most in those samples the mean factor was 1.6. Where two pairs' measurements differ by over 75%, it ordered them rightly 83% of the time. Through a layer of h-BN it was many orders of magnitude under the one measurement, whose transferred sheet may not have been in clean contact. We found no usable measurement for a conducting liner, a residue or a compound's join. As a second code, SIESTA with TBtrans repeated 88 of our smaller junctions in PBEsol, on the same structures and by the same formula. Of those, 53 had a liner or residue, and 81 were drawn at random. It gave no result on 2 more. It hadn't finished 2 more. Our DFT code's whole resistance differed from SIESTA's by a median 1.9%, and by at most 17%.", "adhesion": "Works of adhesion missed our lab check, on 12 similar pairs, nearly all with Cu. Clean cells at 0 K differed from the measurements, most of which were made hot, by 99% of their size on average (10 too high).", "our_tests_of_these_stacks": "In 12 stacks, longer leads with refined k-points moved the resistance by under 4%, but by 9% through graphene. In eight, denser k-points moved the work by under 1%. Relaxing 4 Å more of each lead moved the work by up to 3%, and the resistance by up to 4% in six joins and by 5, 9 and 21% through three crystalline films. In 12 joins drawn at random, a search of twice the effort from another seed found a form over 0.01 J/m² lower once, by 0.02 J/m². Another orientation can change both values far more. ", "limits": "A real join is often rough, mixed or contaminated. A small repeat has no widely spaced misfit dislocations, and fixes the crystals' orientation and strain."}, "layers_in_r²SCAN": {"lower Ir": {"crystal": "fcc", "surface_cells": 3, "principal_strains_in_the_plane_percent": [-1.8, -2.2], "strain_along_the_normal_percent": 1.0}, "upper WSi2": {"crystal": "C11b", "surface_cells": 1, "principal_strains_in_the_plane_percent": [2.3, 1.8], "strain_along_the_normal_percent": -0.7, "least_angle_between_its_closest_rows_and_those_of_the_crystal_below_deg": 0}, "atoms_added_to_the_lower_and_the_upper_lead's_perfect_face": [0, 0]}, "resistance": {"by_method": {"r²SCAN": {"specific_resistance_fOhm_m2": 11.3, "conductance_per_fOhm_m2": 0.0654, "perfect_crystal's_ballistic_conductance_per_fOhm_m2": {"lower Ir": 1.96, "upper WSi2": 0.133}, "percent_of_channels_reflected": {"lower Ir": 96.7, "upper WSi2": 50.7}, "percent_that_must_reflect_for_want_of_a_channel_at_the_same_wavevector_of_this_cell": {"lower Ir": 93.0, "upper WSi2": 0.0}, "program's_estimate_of_the_k_sum's_error_in_the_conductance_percent": 1.0}, "PBEsol": {"specific_resistance_fOhm_m2": 10.9, "conductance_per_fOhm_m2": 0.06816, "perfect_crystal's_ballistic_conductance_per_fOhm_m2": {"lower Ir": 2.0, "upper WSi2": 0.143}, "percent_of_channels_reflected": {"lower Ir": 96.6, "upper WSi2": 52.3}, "percent_that_must_reflect_for_want_of_a_channel_at_the_same_wavevector_of_this_cell": {"lower Ir": 93.0, "upper WSi2": 1.0}, "change_in_the_resistance_on_every_other_k_point_percent": -5.6}, "LAK": {"specific_resistance_fOhm_m2": 11.7, "conductance_per_fOhm_m2": 0.06326, "perfect_crystal's_ballistic_conductance_per_fOhm_m2": {"lower Ir": 1.93, "upper WSi2": 0.129}, "percent_of_channels_reflected": {"lower Ir": 96.7, "upper WSi2": 51.1}, "percent_that_must_reflect_for_want_of_a_channel_at_the_same_wavevector_of_this_cell": {"lower Ir": 93.0, "upper WSi2": 0.0}, "program's_estimate_of_the_k_sum's_error_in_the_conductance_percent": 1.0}, "PBEsol+SOC": {"specific_resistance_fOhm_m2": 10.6, "conductance_per_fOhm_m2": 0.06902, "perfect_crystal's_ballistic_conductance_per_fOhm_m2": {"lower Ir": 1.89, "upper WSi2": 0.138}, "percent_of_channels_reflected": {"lower Ir": 96.3, "upper WSi2": 50.0}, "percent_that_must_reflect_for_want_of_a_channel_at_the_same_wavevector_of_this_cell": {"lower Ir": 93.0, "upper WSi2": 0.0}, "program's_estimate_of_the_k_sum's_error_in_the_conductance_percent": 0.9}}, "range_across_methods_as_percent_of_their_mean": 9.7, "what_it_adds_to_a_via_of_10_by_10_nm_in_r²SCAN_ohm": 113, "specific_resistance_if_the_join_scattered_every_electron_at_random_from_r²SCAN's_leads_fOhm_m2": 4.03}, "adhesion": {"lower Ir | upper WSi2": {"work_of_adhesion_J_m2": {"r²SCAN": 4.77, "PBEsol": 5.02, "RPBE": 4.07}, "work_functions_of_the_parted_faces_in_r²SCAN_eV": {"lower half": 5.59, "upper half": 4.27}}}, "the_last_work_in_two_codes_by_r²SCAN_on_the_relaxation's_k_points_J_m2": {"VASP": 4.8, "our DFT code": 4.77}, "with_copper_for_comparison": {"Cu(111) | Ir(111)": {"specific_resistance_fOhm_m2": {"r²SCAN": 0.486, "PBEsol": 0.488, "LAK": 0.503, "PBEsol+SOC": 0.496}, "work_of_adhesion_J_m2": {"r²SCAN": 3.39, "PBEsol": 3.57, "RPBE": 2.62}}, "Cu(111) | WSi2(110)": {"specific_resistance_fOhm_m2": {"r²SCAN": 11.6, "PBEsol": 10.9, "LAK": 11.8, "PBEsol+SOC": 11.1}, "work_of_adhesion_J_m2": {"r²SCAN": 3.0, "PBEsol": 3.28, "RPBE": 2.36}}}, "bonds_and_charges_in_r²SCAN": {"lower Ir | upper WSi2": {"spacing_of_the_two_first_layers_A": 2.18, "their_ranges_of_heights_A": [0.42, 0.05], "pairs_of_the_two_materials": {"Ir-Si": {"shortest_A": 2.35, "within_3.02_A": {"per_nm2": 21.7, "mean_A": 2.48}}, "Ir-W": {"shortest_A": 2.71, "within_3.43_A": {"per_nm2": 21.7, "mean_A": 2.86}}}, "atoms_at_the_interface": {"lower Ir": {"Ir": {"atoms": 3, "mean_bader_charge_e": -0.45}}, "upper WSi2": {"W": {"atoms": 1, "mean_bader_charge_e": 0.44}, "Si": {"atoms": 2, "mean_bader_charge_e": 0.44}}}}, "the leads' deeper relaxed planes": {"lower Ir": {"Ir": {"atoms": 6, "mean_bader_charge_e": 0.0}}, "upper WSi2": {"W": {"atoms": 2, "mean_bader_charge_e": 0.17}, "Si": {"atoms": 4, "mean_bader_charge_e": -0.08}}}, "net_bader_charge_e_per_nm2": {"lower Ir": -7.3, "upper WSi2": 7.3}}, "notes": ["In r²SCAN, PBEsol, LAK and PBEsol+SOC: a crystal has few channels. "], "structure": {"about": "The relaxed slab. Its first 6 atoms and its next 6 are perfect crystal, which the lower and the upper lead continue.", "cell_A": [[4.6119, 0.0, 0.0], [-2.3196, 4.0018, 0.0], [0.0, 0.0, 34.0]], "atoms_A": [["Ir", -0.77, 1.328, 8.743], ["Ir", -0.779, 3.996, 8.743], ["Ir", 1.531, 2.662, 8.743], ["Ir", -1.542, 2.661, 6.5], ["Ir", 0.768, 1.327, 6.5], ["Ir", 0.759, 3.995, 6.5], ["W", 0.442, 0.673, 24.467], ["Si", 2.759, 2.017, 24.467], ["Si", 0.417, 3.332, 24.467], ["W", -0.718, 2.674, 26.723], ["Si", 3.919, 0.016, 26.723], ["Si", 1.577, 1.331, 26.723], ["Ir", -0.742, 1.33, 15.408], ["Ir", 1.576, 0.017, 15.408], ["Ir", 1.573, 2.672, 15.827], ["Ir", 3.051, 2.665, 13.222], ["Ir", 0.768, 1.343, 13.197], ["Ir", 0.76, 3.982, 13.193], ["Ir", 0.002, -0.002, 10.972], ["Ir", -0.014, 2.664, 10.95], ["Ir", 2.303, 1.326, 10.979], ["W", -0.718, 2.677, 17.758], ["Si", 3.866, 0.091, 17.707], ["Si", 1.629, 1.255, 17.706], ["W", 0.442, 0.673, 19.954], ["Si", 2.752, 2.02, 19.96], ["Si", 0.424, 3.327, 19.959], ["W", -0.719, 2.674, 22.213], ["Si", 3.918, 0.017, 22.219], ["Si", 1.576, 1.329, 22.219]]}, "run_times": ["r²SCAN relaxation of a bulk crystal, in our DFT code (1 atoms): 6 s on 8 vCPUs (AMD EPYC).", "r²SCAN relaxation of a bulk crystal, in our DFT code (3 atoms): 20 s on 16 vCPUs (AMD EPYC 9755).", "r²SCAN relaxation of the bulk crystals on their common plane lattice, in our DFT code (1 atoms): 203 s on 16 vCPUs (Intel Xeon).", "search for the stack's forms with the learned potentials PET-MAD-XS and PET-MAD, 2 runs (30 atoms): 176 to 182 s each on 16 vCPUs (AMD EPYC, Intel Xeon).", "r²SCAN relaxation of the stack, in our DFT code, 6 runs (30 atoms): 99 to 244 s each on 16 vCPUs (AMD EPYC, Intel Xeon).", "r²SCAN single point, in our DFT code, 3 runs (15 to 30 atoms): 246 to 561 s each on 16 vCPUs (AMD EPYC, Intel Xeon).", "r²SCAN relaxation of one of the parted halves, in our DFT code, 2 runs (15 atoms): 26 to 42 s each on 16 vCPUs (Intel Xeon).", "PBEsol relaxation of a bulk crystal, in our DFT code (1 atoms): 5 s on 8 vCPUs (AMD EPYC).", "PBEsol relaxation of a bulk crystal, in our DFT code (3 atoms): 18 s on 16 vCPUs (AMD EPYC).", "PBEsol single point, in our DFT code, 3 runs (15 to 30 atoms): 65 to 442 s each on 16 vCPUs (AMD EPYC, Intel Xeon).", "RPBE relaxation of a bulk crystal, in our DFT code (1 atoms): 5 s on 8 vCPUs (AMD EPYC).", "RPBE relaxation of a bulk crystal, in our DFT code (3 atoms): 19 s on 16 vCPUs (AMD EPYC).", "RPBE single point, in our DFT code, 3 runs (15 to 30 atoms): 98 to 640 s each on 16 vCPUs (AMD EPYC, Intel Xeon).", "r²SCAN transmission in our DFT code, 2 runs (60 atoms): 705 to 1,612 s each on 16 vCPUs (Intel Xeon).", "PBEsol transmission in our DFT code (60 atoms): 324 s on 16 vCPUs (Intel Xeon).", "LAK transmission in our DFT code, 2 runs (60 atoms): 964 to 1,303 s each on 16 vCPUs (AMD EPYC, Intel Xeon).", "PBEsol+SOC transmission in our DFT code (60 atoms): 1,702 s on 32 vCPUs (Intel Xeon).", "PBEsol+SOC transmission in our DFT code (60 atoms): 284 s on one H100."]}